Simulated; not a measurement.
{"property": "core-level binding energies and their shifts (XPS)", "surface": "Si(100)-(2×1), with one F on each dimer atom", "species": "MoO2Cl2 (dichlorodioxomolybdenum), adsorbed whole. 1 of its O is bonded to 1 Si of the surface. Within the slab 1 Si–Si and 1 Si–F bonds opened and 1 Si–F bond formed.", "structure_from": "r²SCAN+rVV10 in our DFT code relaxed it, after a search with a learned potential. It's the lowest structure found in which the adsorbate stays whole, and its reactions, which may lead lower, weren't searched for. In that functional it lies at -0.85 eV from the clean slab and the free adsorbate.", "series": ["Core levels after adsorption of compounds of Mo on Si(100)-(2×1), with one F on each dimer atom, changing the ligands", "Core levels after adsorption of MoO2Cl2 on Si(100), changing how the surface is ended"], "slab": "The slab was cut from the bulk crystal, with 7 atomic layers and an H-capped back. The lowest 2 layers and their H are held. Here its cell has 56 Si, 16 H, 8 F, Mo, 2 O and 2 Cl in all, on 1.18 nm², which makes 0.85 of the added species per nm².", "definition": "A binding energy is the energy that takes one electron out of that atom's core shell, with the other electrons relaxed and the nuclei held, as in the main line of an X-ray photoelectron spectrum (XPS). It counts from the clean face's vacuum level, with the substrate's own lines held where they are on the clean face, as spectra are aligned in practice. A measured spectrum counts from the sample's Fermi level, and so lies several eV lower, so it's the distances between the lines here, the substrate's included, that compare with one. A shift is this line less the other, so that a positive one is a higher binding energy. Its initial-state part is the change in the depth of the shell's Kohn–Sham level without a hole, and its final-state part is the rest, which is negative where the hole is better screened. Satellites, multiplets and vibrations are left out.", "method": "Plane-wave PAW DFT in VASP 6.6.1, in r²SCAN, HSE06 and PBEsol, all on that one structure, with a cutoff of 450 eV, real-space projectors, Gaussian smearing of 0.05 eV, a shifted 2×2 mesh, and the Coulomb kernel cut off across the vacuum. The PAW files are Si_GW, H, F, Mo_sv, O and Cl_GW. Each energy is the difference of two self-consistent total energies, with and without the hole (ΔSCF). The hole is spherical and has no spin, and the rest of the core is frozen. The runs have no spin. The electron leaves the slab. Our own classical correction turns the thin slab, with a hole in every cell, into a thick solid with one hole. It treats the hole as a charge in a layered dielectric (after Komsa and Pasquarello, Phys. Rev. Lett. 110, 095505, 2013), whose permittivity is the slab's own answer to a field in r²SCAN. With a hole the bands' fillings are held, with few or no empty bands, so VASP's warnings of too few bands and of their order are expected. The energy is minimised until a step gains under 3 meV, or for at most 16 steps (twice, if those still gain over 30), in PBEsol from the ground state's orbitals, and then in each other functional from the last one's. That aims at the state which grows out of the ground state, though where the hole pulls an empty level down, electrons can drift into it. HSE06 took one point of that mesh, plus r²SCAN's change from there to the whole mesh. Charges are Bader's, from critic2, and count the hole's own. They're only a rough guide to a shift, since a hole makes its atom's basin swell, and the border between two atoms of one element moves easily. So a species' gain of Bader electrons overstates what the hole draws from the slab, most of all where its atom is bonded to the surface. A bond here is a distance within about 0.4 Å of the sum of two covalent radii.", "scale": "", "known_errors": "Our lab check was on bare and ended faces of Si, Ge, diamond and SiC, small organic molecules on Si and Ge, and bare III–V faces. r²SCAN missed 31 measured shifts between two lines of one element in one sample by 0.12 eV on average, or 25% of their mean size (HSE06 by 0.12 eV and PBEsol by 0.14 eV), and by 0.6 at most, and had the right sign in 24 of the 25 of 0.2 eV or more. It missed 6 distances between lines of unlike elements by 0.17 eV on average, or 0.06% (HSE06 by 0.16 eV and PBEsol by 0.24 eV), and by 0.3 at most. In a change of those from one species or surface to another it missed by 0.23 eV, or 25% of the changes' mean size. That met our own marks. It had no case like this one, with such a species on this sort of substrate, so these values' errors may be larger. A transition metal's own line in a compound is less sure: r²SCAN missed 6 measured shifts of Ti, Cr, Fe and Co between gases by 0.45 eV on average, or 18% (HSE06 by 0.30 eV). The scale of Mo is set in a metallic crystal, and carries over to other materials less well. On such scales r²SCAN's binding energies of gases were off from measurements by -0.1 to +0.1 eV for Sn, -1.2 to -0.3 eV for Ti, -1.1 to -0.3 eV for Cr, +0.3 to +0.4 eV for Fe and +0.2 to +0.9 eV for Co (at most 0.3%), and no other element was tested. A distance between such a line and another element's has that error too, and shifts between like compounds should be surer. On the molecules by which we chose the PAW files, r²SCAN's shifts differed on average from those of all-electron PySCF, whose whole core relaxes, by 0.17 eV for Mo (3%; 4 molecules; 0.04 eV in the final-state part alone), 0.03 eV for O (2%; 8 molecules; 0.05 eV in the final-state part alone), 0.09 eV for Cl (3%; 7 molecules; 0.03 eV in the final-state part alone), 0.18 eV for Si (7%; 6 molecules; 0.11 eV in the final-state part alone) and 0.03 eV for F (3%; 8 molecules; 0.01 eV in the final-state part alone). In tests on a few insulators and semiconductors, a line moved by 0.03 eV on average and 0.16 at most with the holes twice as far apart, at the same coverage (21 holes, in PBEsol); by 0.03 eV on average and 0.10 at most with a thicker slab (9 holes, in PBEsol); by 0.01 eV on average and 0.08 at most with a finer k-mesh (15 holes, in PBEsol); by 0.03 eV on average and 0.13 at most with a cutoff of 600 eV and exact projectors (9 holes, in r²SCAN). No shift of a surface species from a free molecule was checked against measurements, and such a one also has the error of the face's vacuum level. The lines are for this coverage, and include the field of the species in the other cells. In three PBEsol tests outside metals, a quarter of the coverage moved a line by 0.14 to 0.37 eV, or 14 to 27% of the species' change to the vacuum level. A line also depends on its structure: bonds 0.02 Å shorter moved one molecule's Hf 4f by 0.22 eV.", "substrate": {"about": "Its own lines are of a hole on one atom near the clean slab's middle, which is only 6 Å under its outermost atoms, moved by their initial-state shifts to the mean of that element's atoms there.", "binding_energy_eV": {"Si 2p3/2": {"r²SCAN": 105.54, "HSE06": 105.72, "PBEsol": 105.63}}, "standard_deviation_of_those_atoms'_levels_in_r²SCAN_eV": {"Si": 0.11}, "electronic_permittivity_in_the_slab's_middle_in_r²SCAN": 11.3, "change_of_the_vacuum_level_from_the_clean_face's_in_r²SCAN_eV": -0.19}, "lines": [{"line": "Mo 3d5/2", "atom": "Mo1", "which_is": "Mo in MoO2Cl2, bonded to 2 O and 2 Cl", "atoms_like_it_with_itself": 1, "bond_lengths_ang": {"O": [1.66, 1.96], "Cl": [2.25, 2.26]}, "height_over_the_clean_face's_outermost_heavy_atom_ang": 0.9, "rerun": "So r²SCAN and HSE06 were run again from r²SCAN's own ground state, which stops sooner, with less of that transfer, and those are the values here. Where a transfer is real, the first value may be the better one. PBEsol's correction for the images takes the new dipole too. At first r²SCAN gave 236.96 eV.", "doubt": "Its energy was slow to settle, probably as electrons drifted into a level that the hole pulls down. So every functional's value may include some or all of that transfer, and a measured line may be split, or lie higher. ", "binding_energy_eV": {"r²SCAN": 237.28, "HSE06": 237.79, "PBEsol": 236.82}, "shifts": [{"from": "free MoO2Cl2's Mo bonded to 2 O and 2 Cl", "eV": {"r²SCAN": -2.34, "HSE06": -2.48, "PBEsol": -2.32}, "initial-state_part_in_r²SCAN_eV": 0.25, "final-state_part_in_r²SCAN_eV": -2.59}], "in_r²SCAN": {"bader_charge_without_and_with_the_hole_e": [2.06, 1.68], "species'_gain_of_bader_electrons_with_the_hole": 0.61, "correction_for_the_hole's_images_already_included_eV": 2.73}}, {"line": "O 1s", "atom": "O2", "which_is": "O in MoO2Cl2, bonded to Mo, and to Si of the surface", "atoms_like_it_with_itself": 1, "bond_lengths_ang": {"Mo": [1.96], "surface Si": [1.68]}, "height_over_the_clean_face's_outermost_heavy_atom_ang": -1.0, "doubt": "Its energy was slow to settle, probably as electrons drifted into a level that the hole pulls down. So every functional's value may include some or all of that transfer, and a measured line may be split, or lie higher. ", "binding_energy_eV": {"r²SCAN": 536.84, "HSE06": 536.85, "PBEsol": 536.93}, "shifts": [{"from": "free MoO2Cl2's O bonded to Mo", "eV": {"r²SCAN": -1.55, "HSE06": -1.59, "PBEsol": -1.54}, "initial-state_part_in_r²SCAN_eV": 0.29, "final-state_part_in_r²SCAN_eV": -1.84}], "in_r²SCAN": {"bader_charge_without_and_with_the_hole_e": [-1.34, -0.85], "species'_gain_of_bader_electrons_with_the_hole": 0.26, "correction_for_the_hole's_images_already_included_eV": 2.66}}, {"line": "Cl 2p3/2", "atom": "Cl3", "which_is": "Cl in MoO2Cl2, bonded to Mo", "atoms_like_it_with_itself": 2, "bond_lengths_ang": {"Mo": [2.26]}, "height_over_the_clean_face's_outermost_heavy_atom_ang": 1.6, "doubt": "Its energy was slow to settle, probably as electrons drifted into a level that the hole pulls down. So every functional's value may include some or all of that transfer, and a measured line may be split, or lie higher. ", "binding_energy_eV": {"r²SCAN": 204.75, "HSE06": 204.75, "PBEsol": 204.77}, "shifts": [{"from": "free MoO2Cl2's Cl bonded to Mo", "eV": {"r²SCAN": -1.79, "HSE06": -1.84, "PBEsol": -1.8}, "initial-state_part_in_r²SCAN_eV": 0.1, "final-state_part_in_r²SCAN_eV": -1.89}], "in_r²SCAN": {"bader_charge_without_and_with_the_hole_e": [-0.44, 0.12], "species'_gain_of_bader_electrons_with_the_hole": 0.38, "correction_for_the_hole's_images_already_included_eV": 2.92}}, {"line": "O 1s", "atom": "O4", "which_is": "O in MoO2Cl2, bonded to Mo", "atoms_like_it_with_itself": 1, "bond_lengths_ang": {"Mo": [1.66]}, "height_over_the_clean_face's_outermost_heavy_atom_ang": 1.3, "doubt": "Its energy was slow to settle, probably as electrons drifted into a level that the hole pulls down. So every functional's value may include some or all of that transfer, and a measured line may be split, or lie higher. ", "binding_energy_eV": {"r²SCAN": 537.12, "HSE06": 537.13, "PBEsol": 537.19}, "shifts": [{"from": "free MoO2Cl2's O bonded to Mo", "eV": {"r²SCAN": -1.28, "HSE06": -1.31, "PBEsol": -1.28}, "initial-state_part_in_r²SCAN_eV": 0.8, "final-state_part_in_r²SCAN_eV": -2.08}], "in_r²SCAN": {"bader_charge_without_and_with_the_hole_e": [-0.71, -0.49], "species'_gain_of_bader_electrons_with_the_hole": 0.45, "correction_for_the_hole's_images_already_included_eV": 2.79}}, {"line": "Si 2p3/2", "atom": "Si5", "which_is": "surface Si bonded to 2 Si, and to O of the species", "atoms_like_it_with_itself": 1, "bond_lengths_ang": {"Si": [2.34, 2.35], "species O": [1.68]}, "height_over_the_clean_face's_outermost_heavy_atom_ang": -1.4, "binding_energy_eV": {"r²SCAN": 106.14, "HSE06": 106.35, "PBEsol": 106.16}, "shifts": [{"from": "the substrate's own line", "eV": {"r²SCAN": 0.6, "HSE06": 0.63, "PBEsol": 0.52}, "initial-state_part_in_r²SCAN_eV": 0.28, "final-state_part_in_r²SCAN_eV": 0.32}], "in_r²SCAN": {"bader_charge_without_and_with_the_hole_e": [0.86, -0.07], "correction_for_the_hole's_images_already_included_eV": 2.59}}, {"line": "F 1s", "atom": "F6", "which_is": "surface F bonded to Si", "atoms_like_it_with_itself": 1, "bond_lengths_ang": {"Si": [1.6]}, "height_over_the_clean_face's_outermost_heavy_atom_ang": -0.5, "binding_energy_eV": {"r²SCAN": 692.16, "HSE06": 692.14, "PBEsol": 692.03}, "in_r²SCAN": {"bader_charge_without_and_with_the_hole_e": [-0.86, -0.06], "correction_for_the_hole's_images_already_included_eV": 2.57}}, {"line": "Si 2p3/2", "atom": "Si7", "which_is": "surface Si bonded to 2 F and 2 Si", "atoms_like_it_with_itself": 1, "bond_lengths_ang": {"F": [1.59, 1.6], "Si": [2.33, 2.34]}, "height_over_the_clean_face's_outermost_heavy_atom_ang": -1.5, "binding_energy_eV": {"r²SCAN": 107.76, "HSE06": 107.92, "PBEsol": 107.62}, "shifts": [{"from": "the substrate's own line", "eV": {"r²SCAN": 2.22, "HSE06": 2.2, "PBEsol": 1.98}, "initial-state_part_in_r²SCAN_eV": 1.29, "final-state_part_in_r²SCAN_eV": 0.93}], "in_r²SCAN": {"bader_charge_without_and_with_the_hole_e": [1.49, 0.9], "correction_for_the_hole's_images_already_included_eV": 2.44}}], "agreement_of_the_functionals": {"shifts_whose_sign_they_agree_on": 6, "shifts_whose_sign_they_disagree_on": 0, "their_mean_span": "0.11 eV, or 7% of the shifts' mean size"}, "clean_face's_top_atoms'_binding_energies_in_r²SCAN_eV": ["F bonded to Si, 0.0 Å deep: 691.65", "Si bonded to F and 3 Si, 1.5 Å deep: 106.64", "Si bonded to 4 Si, 2.7 Å deep: 105.44"], "structure": {"about": "In Å, with z along the outward normal. The atoms with lines are numbered, and the rest of the species and the slab's nearest atoms follow.", "cell_ang": [[10.872, 0.0, 0.0], [0.0, 10.872, 0.0], [0.0, 0.0, 23.0]], "atoms": ["Mo1 0.00 0.00 0.00", "O2 -0.51 0.50 -1.82", "Cl3 0.30 2.12 0.71", "O4 -1.32 -0.89 0.48", "Si5 0.54 -0.72 -2.31", "F6 2.48 -2.76 -1.36", "Si7 3.39 -3.63 -2.35", "Cl 1.77 -0.99 0.97", "F 4.31 -4.56 -1.44", "Si 1.98 -4.99 -3.63", "Si 2.14 0.42 -3.59", "Si 4.77 -2.21 -3.60", "Si -0.65 -2.32 -3.56", "F -2.43 2.01 -0.78", "Si -2.56 2.30 -2.35", "F 0.63 4.76 -0.84", "Si -0.72 3.20 -3.51", "F -1.92 -3.75 -0.84", "Si -3.44 0.50 -3.57", "Si 0.70 1.83 -4.84", "F 3.49 1.68 -0.86"]}, "run_times": ["the ground state of a slab in VASP, in PBEsol and then r²SCAN, with its answer to a field (85 atoms): 756 s on 16 vCPUs (AMD EPYC).", "the ground state of a slab in VASP, in PBEsol and then r²SCAN and then HSE06 (85 atoms): 847 s on 16 vCPUs (AMD EPYC).", "a core hole of a slab in VASP, in PBEsol and then r²SCAN, 7 runs (85 atoms): 289 to 477 s each on 16 vCPUs (AMD EPYC, Intel Xeon).", "a core hole of a slab in VASP, in PBEsol and then r²SCAN and then HSE06, 7 runs (85 atoms): 464 to 831 s each on 16 vCPUs (AMD EPYC, Intel Xeon).", "a core hole of a slab in VASP, in r²SCAN (85 atoms): 445 s on 16 vCPUs (AMD EPYC).", "a core hole of a slab in VASP, in r²SCAN and then HSE06 (85 atoms): 531 s on 16 vCPUs (Intel Xeon)."]}